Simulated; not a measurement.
{"formula": "Cr2CoRh", "space_group": "Pmmm", "property": "electric field gradients and quadrupole couplings", "method": {"name": "r²SCAN", "program": "dft", "known_error": "In our tests on 74 crystals, none a known magnet or with a U, 83 quadrupole couplings lay typically 10% from the measured ones, but small ones can be far off, and in four salts with nearly degenerate d orbitals Fe's Mössbauer splittings were mostly 1.6 to 3 times too large."}, "notes": ["The gradients are for atoms at rest. Vzz is the tensor's principal value of largest size. A coupling is the size of eQVzz/h, for the isotope's tabulated quadrupole moment Q (Stone, IAEA, INDC(NDS)-0833, 2021).", "The gradients are those of the magnetic state, whose order, uneven filling of the orbitals or slight distortion can give a site a gradient or an asymmetry that the structure's symmetry forbids. Where it makes a site's atoms differ, the largest is given. An NQR line leaves out the hyperfine field of that order, which would split it.", "The remaining notes are on the crystal's structure and ground state.", "r²SCAN puts the magnetic metals Cr, Fe and Co too low in energy beside many of their compounds, so one that has been made can seem unstable, most of all where that element is among its competing phases.", "r²SCAN can give a metal moments that are too large, or that the real one lacks, and can choose the wrong order.", "r²SCAN's large moments on Cr made several metals' volumes over 5% too large in our tests."], "caution": "Some of these results are doubtful; see the notes after them.", "structure": {"cell": {"a": 2.718, "b": 3.544, "c": 5.371}, "sites": [["Cr", "2q", 0, 0, 0.2393], ["Co", "1f", 0.5, 0.5, 0], ["Rh", "1h", 0.5, 0.5, 0.5]], "relaxed_in": "r²SCAN", "starting_structure": "a calculated one from the Alexandria database"}, "values": {"sites": {"Cr": {"Vzz_1e21_V_per_m2": 0.89, "asymmetry": 0.61, "isotope": "53Cr", "quadrupole_coupling_size_MHz": 3.22, "highest_NQR_line_MHz": 1.7}, "Co": {"Vzz_1e21_V_per_m2": -4.18, "asymmetry": 0.55, "Vzz_axis": "at 76° to its shortest bond (to Cr)", "isotope": "59Co", "quadrupole_coupling_size_MHz": 42.5, "highest_NQR_line_MHz": 8.82}, "Rh": {"Vzz_1e21_V_per_m2": 3.0, "asymmetry": 0.47}}}, "ground_state": {"method": "r²SCAN", "program": "dft", "energy_above_hull_meV_per_atom": 122, "magnetic_order": "antiferromagnetic"}, "notes_on_the_results": {"notes": ["By Löwdin's projections, Co's d orbitals hold 7.70 electrons, and dxy + dx²−y² − (dxz + dyz)/2 − dz² is −0.14, with z along the axis of Vzz. These counts move charge from anions to cations, so they compare only between sites with like neighbours, and to about 0.03 electron. A positive imbalance makes Vzz more positive, but uneven p orbitals, which aren't counted, often outweigh it.", "At Cr and Rh, a coarser mesh of k-points may change the gradient by up to a quarter, or by 0.04 × 10²¹ V/m² where it is small.", "The remaining notes are on the crystal's structure and ground state.", "In its magnetic order, a distortion strains the crystal by up to 1.3% and shifts atoms by up to 0.03 Å, which is averaged out in the structure that is given."]}, "run_times": {"this_property": ["r²SCAN single point with electric field gradients, 2 runs (8 atoms, spin-polarised): 93 s (1,728 k-points) and 2.6 min (3,888 k-points) on 16 vCPUs (AMD EPYC).", "r²SCAN single point (8 atoms, 840 k-points, spin-polarised): 53 s on 16 vCPUs (AMD EPYC).", "Together these used 81 vCPU-minutes."]}}